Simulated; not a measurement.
{"formula": "LaPaSe4", "space_group": "P4/mmm", "property": "effective masses", "method": {"name": "r²SCAN+rVV10 without spin–orbit coupling or phonons, as the bare bands' conductivity masses, averaged over each edge's carriers at 300 K", "program": "The DFT code and BoltzTraP2 26.3.1", "known_error": "We have no test on f bands, whose masses depend strongly on the functional."}, "notes": ["A carrier's mass is the harmonic mean over directions.", "The distance to the next band is the least at one k-point, among the states within 0.1 eV of the edge.", "In reality an actinide's 5f bands are much changed by spin–orbit coupling and by correlation, which are left out, so the figures for any edge that is made of them are only a rough guide.", "The remaining notes are on the crystal's structure and ground state.", "Few compounds of Pa have been made, so a missing competing phase is likelier than usual.", "The ground state's two gaps alone don't show whether spin–orbit coupling has inverted the bands.", "With spin–orbit coupling a gap in r²SCAN+rVV10 is usually too narrow, unless the bands are inverted, so it needn't be nearer the real one than the gap without."], "caution": "Some of these results are doubtful; see the notes after them.", "structure": {"cell": {"a": 4.858, "c": 6.968}, "sites": [["La", "1a", 0, 0, 0], ["Pa", "1d", 0.5, 0.5, 0.5], ["Se", "4i", 0, 0.5, 0.2659]], "relaxed_in": "r²SCAN+rVV10", "starting_structure": "a calculated one from the Alexandria database"}, "values": {"electron_mass_mₑ": 3.0, "electron_masses_by_direction_mₑ": {"in the ab plane": 2.8, "along c": 3.2}, "electron_density_of_states_mass_mₑ": 3.1, "effective_density_of_conduction_states_at_300_K_per_cm3": 1.4e+20, "conduction_bottom_at": "A", "distance_to_the_next_conduction_band_eV": 0.16, "hole_mass_mₑ": 0.44, "hole_masses_by_direction_mₑ": {"in the ab plane": 0.32, "along c": 1.5}, "hole_density_of_states_mass_mₑ": 0.53, "effective_density_of_valence_states_at_300_K_per_cm3": 9.6e+18, "valence_top_at": "M", "distance_to_the_next_valence_band_eV": 0.71}, "ground_state": {"method": "r²SCAN+rVV10", "program": "dft", "energy_above_hull_meV_per_atom": 56, "magnetic_order": "none"}, "notes_on_the_results": {"notes": ["The gap of these bands, 0.23 eV, is well under HSE06's with spin–orbit coupling, 0.67, so their edges may be other states than the real ones, or have other shapes.", "The remaining notes are on the crystal's structure and ground state.", "In r²SCAN+rVV10, a gap as narrow as this crystal's is often half the real one, or less."]}, "run_times": {"this_property": ["r²SCAN+rVV10 single point with band energies, 3 runs (6 atoms, 150 k-points): from 8 s (bands at 42 k-points) to 10 s (bands at 61 k-points) on 4 vCPUs (Intel Xeon), summing to 28 s.", "r²SCAN+rVV10 single point with band energies, 3 runs (6 atoms, 150 k-points): from 7 s (bands at 320 k-points) to 12 s (bands at 155 k-points) on 16 vCPUs (Intel Xeon), summing to 29 s.", "BoltzTraP2, band interpolation and Boltzmann transport (6 atoms, 5 bands, 300 irreducible k-points): 14 s on 4 vCPUs (AMD EPYC).", "Together these used 11 vCPU-minutes."]}}